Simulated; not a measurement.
{"fragment": "Hacac", "formula": "C5H8O2", "abbreviations": {"Hacac": "acetylacetone (enol), C5H8O2"}, "face": "ScSi(010)", "about": "Part of a network of reactions for the thermal atomic layer deposition of ScSi on itself. The slab was cut from the crystal at rev-vdW-DF2's lattice (a = 3.975, b = 9.870, c = 3.658 Å), and is 7.6 Å thick, with its lowest 50% of atoms held and Sc and Si outermost. In rev-vdW-DF2 it had the lowest surface energy of 26 endings of 9 low-index faces that aren't polar, each in its smallest cell, at chemical potentials midway between those of the film's equilibria with its two neighbouring solids. In rev-vdW-DF2's tests of this slab with Cl, CO and an adatom, a finer k-mesh than the energies' moved an energy of adsorption by up to 0.01 eV (0.6%), a wider cell (where the site was the same) by 0.007 eV (0.3%), and more held layers by 0.02 eV (1.1%), where the percentages are of those energies' mean size. Its low work function can bring the program's warning of density in the vacuum, but 7.5 Å more vacuum moved the energies of HN(CH₃)₂, CH₃ and Br by at most 0.001 eV (0.1% of their binding).", "method": "Plane-wave PAW DFT. rev-vdW-DF2 made the structures and vibrations, from starts that learned potentials proposed, and r²SCAN+rVV10, optB88-vdW and RPBE are single points on those structures. optB88-vdW is close kin to rev-vdW-DF2, so their agreement shows little, and RPBE has no dispersion, so it binds large fragments too weakly. A star marks what is adsorbed. Each fragment is alone in its cell on a clean face, where a film that grows is crowded and rough. Energies are electronic, with no zero-point energy unless they say so. The slab is Sc32Si32, with its lowest 32 atoms held, in a cell of 1.16 nm² by 25 Å, with a dipole correction. Its k-mesh is 2×2 shifted for structures and 3×3 for energies, which are extrapolated from a Gaussian smearing of 0.2 eV. Each energy had a search for lower electronic states. rev-vdW-DF2's also tested for a magnet, and the other methods have spin only where it found one. Free molecules and solids were relaxed in rev-vdW-DF2 too, in cells and meshes of their own, and each method has one cutoff for them and the slab. Atoms count as bonded within 1.22 times the sum of their covalent radii plus 0.1 Å, and hollows of different stacking aren't told apart. Wavenumbers are with the slab held still, so by the reduced mass the stretch of a bond to one of its atoms is too low, by up to about half where that atom is much the lighter.", "search": "The learned potential PET-MAD relaxed 112 starts, which were made by docking it at random sites. It then tried 96 changes to the lowest. Another learned potential relaxed 144 more starts. DFT relaxed 5 of the proposed structures.", "known_errors": ["Against 9 binding energies of H, O and small molecules on Ru, Rh and Ir, derived from measurements, the mean absolute error was 0.33 eV (29% of the mean size) in rev-vdW-DF2, 0.49 (43%) in r²SCAN+rVV10, 0.33 (29%) in optB88-vdW and 0.29 (25%) in RPBE. In rev-vdW-DF2, all of them were too strong. RPBE's error is mostly that of NH₃ and two alkanes, which it binds too weakly or not at all. In rev-vdW-DF2, 7 differences between them of over 0.2 eV (0.61 on average) were 25% off, and 100% had the right sign. So rev-vdW-DF2 missed our pass mark (0.2 eV and 25%, with differences under 50% off and 85% right in sign). Trends between faces are barely tested. No measured case had a halogen, a precursor or a large ligand, or was on Mo or a compound.", "A random 75 early fragments were searched again, about three times as hard and from another seed. In rev-vdW-DF2 that found a state over 0.1 eV lower (3% of a mean formation energy) in 6 of them, by at most 0.8 eV. The larger ones among them had had about 50 to 65 starts on PET-MAD, where later ones have 112."], "adsorption_energy_eV": {"reaction": "Hacac(g) → Hacac*", "rev-vdW-DF2": -2.75, "r²SCAN+rVV10": -2.92, "optB88-vdW": -2.95, "RPBE": -1.31, "range": "1.64 eV, 66% of their mean size (0.20 eV without RPBE)", "signs": "agree"}, "formation_energy_eV": {"reaction": "5 CH4(g) + 2 H2O(g) → Hacac* + 8 H2(g)", "rev-vdW-DF2": 2.54, "r²SCAN+rVV10": 3.1, "optB88-vdW": 2.28, "RPBE": 4.8, "range": "2.52 eV, 79% of their mean size (0.82 eV without RPBE)", "signs": "agree"}, "desorption": {"about": "Whole, by detailed balance with an ideal gas, assuming that every collision sticks with no barrier, on 15 sites a nm². It may react sooner. The adsorbate's atoms vibrate harmonically on a rigid slab, with imaginary modes and those under 50 cm⁻¹ raised to that, which understates the entropy of what is loosely bound.", "°C": [200, 300, 400], "rev-vdW-DF2_zero_point_change_on_adsorbing_eV": -0.03, "free_energy_of_adsorption_at_10_Pa_eV": {"rev-vdW-DF2": [-1.32, -1.02, -0.73], "r²SCAN+rVV10": [-1.49, -1.19, -0.89], "optB88-vdW": [-1.52, -1.22, -0.92], "RPBE": [0.12, 0.42, 0.71]}, "log10_rate_constant_per_s": {"rev-vdW-DF2": [-10.2, -5.1, -1.6], "r²SCAN+rVV10": [-12.0, -6.6, -2.9], "optB88-vdW": [-12.2, -6.8, -3.1], "RPBE": [5.2, 7.5, 9.2], "range": [17.4, 14.3, 12.3], "range_without_RPBE": [2.0, 1.7, 1.5]}}, "in_rev-vdW-DF2": {"bonded": "C to 1 Sc (×3); H to 1 Sc; O to 1 Sc (×2)", "bonds_to_the_slab_Å": {"C1–Sc(s)": [2.73], "H3–Sc(s)": [2.28], "C5–Sc(s)": [2.68], "O6–Sc(s)": [2.06], "C9–Sc(s)": [2.45], "O14–Sc(s)": [2.17]}, "own_bonds_Å": {"C1–C5": 1.5, "C5–O6": 1.36, "C5–C7": 1.39, "C7–C9": 1.46, "C9–C10": 1.52, "C9–O14": 1.49}, "bader_charge_e": -1.39, "bader_charges_e": {"C1": -0.05, "C5": 0.46, "O6": -1.21, "C7": -0.13, "C9": 0.07, "C10": 0.02, "O14": -1.13}, "work_function_eV": {"clean": 2.93, "with_it": 3.09}, "d_band_centre_of_the_bonded_atoms_when_clean_eV": 1.38, "largest_move_of_a_slab_atom_Å": 0.26, "wavenumbers_cm-1": "73 97 100 122 154 202 214 230 239 284 323 364 378 435 458 546 632 731 743 769 876 924 984 1000 1013 1043 1142 1162 1297 1350 1356 1369 1378 1411 1434 1471 1516 2621 2871 2916 2941 2989 3011 3044 3114", "poses_and_their_eV_above_it_on_the_structures_mesh": [["C to 1 Sc (×3); H to 1 Sc; O to 1 Sc (×2)", 0.0], ["O to 1 Sc (×2); C to 1 Sc (×3); H to 1 Sc", 0.23], ["O to 1 Sc (×2); C to 1 Sc; C to 2 Sc", 0.26], ["C to 1 Sc (×3); O to 2 Sc; O to 1 Sc", 0.36], ["C to 1 Sc (×3); O to 1 Sc (×2)", 0.45]], "structure_Å": "C1 0.00 0.00 2.78; H2 0.47 0.93 3.14; H3 0.66 -0.47 2.00; H4 0.04 -0.75 3.59; C5 -1.42 0.22 2.33; O6 -2.13 -0.89 2.02; C7 -1.99 1.49 2.37; H8 -1.34 2.29 2.74; C9 -3.37 1.87 2.11; C10 -3.90 2.95 3.04; H11 -3.33 3.89 2.92; H12 -4.95 3.19 2.80; H13 -3.84 2.66 4.11; O14 -4.29 0.71 2.17; H15 -3.70 -0.10 2.22; Sc(s) 0.05 0.72 0.15; Sc(s) -2.31 -1.87 0.22; Sc(s) -2.82 3.24 0.15; Sc(s) -5.12 0.80 0.17"}, "run_times": ["a search for a fragment's poses with the learned potential PET-MAD (79 atoms): 836 s on 16 vCPUs (Intel Xeon).", "relaxations with a learned potential, and not DFT (79 atoms): 20 s on one shared H100.", "rev-vdW-DF2 relaxation of a slab, 6 runs (64 to 79 atoms): 66 to 326 s each on 16 vCPUs (AMD EPYC, Intel Xeon).", "rev-vdW-DF2 single point on a slab, with a search for lower electronic states, 3 runs (64 to 79 atoms): 26 to 1,399 s each on 16 vCPUs (AMD EPYC, Intel Xeon).", "r²SCAN+rVV10 single point on a slab, with a search for lower electronic states, 2 runs (64 to 79 atoms): 99 to 192 s each on 16 vCPUs (AMD EPYC, Intel Xeon).", "optB88-vdW single point on a slab, with a search for lower electronic states, 2 runs (64 to 79 atoms): 34 to 89 s each on 16 vCPUs (AMD EPYC, Intel Xeon).", "RPBE single point on a slab, with a search for lower electronic states, 2 runs (64 to 79 atoms): 46 to 48 s each on 16 vCPUs (AMD EPYC, Intel Xeon).", "rev-vdW-DF2 force constants of an adsorbate by finite differences in the DFT code, 3 runs (79 atoms): 493 to 621 s each on 16 vCPUs (AMD EPYC, Intel Xeon)."]}